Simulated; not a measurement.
{"formula": "CaLaSi3", "space_group": "Cmcm", "property": "Bader charges", "method": {"name": "r²SCAN, with Bader's analysis of the density", "program": "our DFT code", "known_error": "In our tests on over 100 crystals, our DFT code's and VASP's mean charges of an element differed by 0.01 e in the median, and by about 0.3 e at most, in perchlorates, where our DFT code's match a calculation with all the electrons."}, "notes": ["Sites are numbered by element in the order of the structure's list, and are given only where an element's atoms differ by 0.05 e or more.", "A Bader charge is not an oxidation state: in a salt it's usually smaller, and in an alloy it also counts how the atoms share the space.", "Our own script averages the atoms' charges, and gives any maximum of the density on a bond between two like atoms of a non-metal or metalloid to those atoms.", "Electrons between the atoms, as in an electride, count as an atom's unless the density has a maximum there."], "structure": {"cell": {"a": 4.526, "b": 24.969, "c": 3.964}, "sites": [["Ca", "4c", 0, 0.2025, 0.25], ["La", "4c", 0, 0.9292, 0.25], ["Si", "4c", 0, 0.3259, 0.25], ["Si", "4c", 0, 0.5241, 0.25], ["Si", "4c", 0, 0.6195, 0.25]], "relaxed_in": "r²SCAN", "starting_structure": "a calculated one from the Alexandria database"}, "values": {"mean_charges_e": {"Ca": 1.32, "La": 1.37, "Si": -0.9}, "charges_of_unlike_sites_e": {"Si1": -1.14, "Si2": -0.72, "Si3": -0.83}, "mean_basin_volumes_Å3": {"Ca": 14.9, "La": 22.9, "Si": 24.7}}, "ground_state": {"method": "r²SCAN", "program": "our DFT code", "energy_above_hull_meV_per_atom": 13, "magnetic_order": "none"}, "run_times": {"this_property": ["Our DFT code, r²SCAN single point with Bader charges (10 atoms, 384 k-points): 36 s on 4 vCPUs (AMD EPYC)."]}}